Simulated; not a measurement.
{"formula": "CuFeF5", "space_group": "P-1", "property": "magnetic ground state among collinear orders", "method": {"name": "r²SCAN+U (U = 2.5 eV on Fe)", "program": "dft", "known_error": "On oxides and halides with a U in our tests, it told rightly whether a magnet has a net moment or is an antiferromagnet in 158 of 184, missed measured ordered moments by 0.3 μB on average, and gave an order to 10 of 11 that really have none. Its competing phases and elements may have used one too. Put on one zero, their energies agreed within 0.13 meV per atom in nine of ten, but about one magnetic run in fifty ended in another state."}, "notes": ["The moments are spins alone, and a site's is that within a sphere whose radius is about 0.4 of its atom's shortest bond.", "A label such as F2 counts that element's sites, in the structure's order."], "caution": "Some of these results are doubtful; see the notes after them.", "structure": {"cell": {"a": 3.839, "b": 4.942, "c": 5.218, "alpha": 93.31, "beta": 104.42, "gamma": 108.11}, "sites": [["Cu", "1a", 0, 0, 0], ["Fe", "1g", 0, 0.5, 0.5], ["F", "1h", 0.5, 0.5, 0.5], ["F", "2i", 0.0638, 0.8186, 0.3024], ["F", "2i", 0.2162, 0.7635, 0.835]], "relaxed_in": "r²SCAN+U (U = 2.5 eV on Fe)", "starting_structure": "a calculated one, made by putting other elements into a structure from the Materials Project or the Crystallography Open Database and relaxing it with the learned potential PET-OMat"}, "values": {"magnetic_order": "antiferromagnetic", "kind_of_order_is_decided_in_this_method": true, "net_moment_μB_per_formula_unit": 0.0, "site_moments_μB": {"Cu": [0.74, -0.74], "Fe": [4.06, -4.06], "F2": [0.03, -0.03]}, "list_of_orders": [{"order": "the ground state's order (spins opposed in all of the Cu–Fe pairs at 3.48 Å, all at 3.66 Å, all of the Cu–Cu pairs at 3.85 Å, all of the Fe–Fe pairs at 3.85 Å and none of the Cu–Cu pairs at 4.87 Å)", "energy_meV_per_magnetic_atom": -96}, {"order": "spins opposed in none of the Cu–Fe pairs at 3.48 Å, all at 3.66 Å, all of the Cu–Cu pairs at 3.85 Å, all of the Fe–Fe pairs at 3.85 Å and all of the Cu–Cu pairs at 4.87 Å", "energy_meV_per_magnetic_atom": -75}, {"order": "spins opposed in half of the Cu–Fe pairs at 3.48 Å, all at 3.66 Å, half of the Cu–Cu pairs at 3.85 Å, half of the Fe–Fe pairs at 3.85 Å and half of the Cu–Cu pairs at 4.87 Å", "energy_meV_per_magnetic_atom": -71}, {"order": "Cu opposed to Fe (spins opposed in all of the Cu–Fe pairs at 3.48 Å, all at 3.66 Å, none of the Cu–Cu pairs at 3.85 Å, none of the Fe–Fe pairs at 3.85 Å and none of the Cu–Cu pairs at 4.87 Å)", "energy_meV_per_magnetic_atom": -68}, {"order": "parallel spins", "energy_meV_per_magnetic_atom": 0}]}, "ground_state": {"method": "r²SCAN+U", "program": "dft", "energy_above_hull_meV_per_atom": 25}, "notes_on_the_results": {"notes": ["By their coarse meshes of k-points, the list's energies can be several meV off.", "Spins are opposed in all of the Cu–Fe pairs at 3.49 Å and in all at 3.70 Å. The spins form alternating (1 0 −2) layers, 2.4 Å apart. The pairs that F bridges at over 140° are Cu–F–Fe at 3.70 Å (156°), all opposed; and Fe–F–Fe at 3.84 Å (180°), all opposed.", "This is the lowest state found from 15 collinear starts. The list's distances and energies, per Cu or Fe atom, are from rougher runs with fewer k-points, on the structure relaxed from parallel spins. With the two compared states relaxed and with the full k-points, this state lies 101 meV per Cu or Fe atom below parallel spins. The list leaves out further states, from −64 up.", "The crystal has moments on Cu, which has no U, and in our tests on such compounds the gap in r²SCAN+U was typically a third of HSE06's."]}}